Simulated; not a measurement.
{"formula": "RbAgSO4", "space_group": "P31c", "property": "Bader charges", "method": {"name": "r²SCAN, with Bader's analysis of the density", "program": "our DFT code", "known_error": "In our tests on over 100 crystals, our DFT code's and VASP's mean charges of an element differed by 0.01 e in the median, and by about 0.3 e at most, in perchlorates, where our DFT code's match a calculation with all the electrons."}, "notes": ["A Bader charge is not an oxidation state: in a salt it's usually smaller, and in an alloy it also counts how the atoms share the space.", "Our own script averages the atoms' charges, and gives any maximum of the density on a bond between two like atoms of a non-metal or metalloid to those atoms.", "The remaining notes are on the crystal's structure and ground state.", "r²SCAN puts Cu's and Ag's filled d levels too high, so such a compound's gap is typically 0.8 to 1.5 eV too narrow, and can close."], "values": {"mean_charges_e": {"Rb": 0.9, "Ag": 0.72, "S": 4.04, "O": -1.42}, "mean_basin_volumes_Å3": {"Rb": 26.2, "Ag": 22.5, "S": 3.6, "O": 16.2}}, "structure": {"cell": {"a": 5.504, "c": 9.196}, "sites": [["Rb", "2a", 0, 0, 0], ["Ag", "2b", "1/3", "2/3", 0.2265], ["S", "2b", "1/3", "2/3", 0.7988], ["O", "2b", "1/3", "2/3", 0.9593], ["O", "6c", 0.1095, 0.3896, 0.744]], "relaxed_in": "r²SCAN", "starting_structure": "a calculated one, made by putting other elements into a structure from the Materials Project or the Crystallography Open Database and relaxing it with the learned potential PET-OMat"}, "ground_state": {"method": "r²SCAN", "program": "our DFT code", "energy_above_hull_meV_per_atom": 16, "magnetic_order": "none"}, "notes_on_the_results": {"notes": ["The basins leave out 3% of the cell, where the density is under 0.001 electrons per bohr³."]}, "run_times": {"this_property": ["Our DFT code, r²SCAN single point with Bader charges (14 atoms, 196 k-points): 32 s on 4 vCPUs (Intel Xeon)."]}}